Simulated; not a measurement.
{"material": "HgI₂ on MoSSe", "family": "stacked monolayers of unlike semiconductors", "design": {"first": "MoSSe", "second": "HgI2"}, "what": "The band offsets of one monolayer on another. The barrier for an electron is the second sheet's conduction edge less the first's, and for a hole the first's valence edge less the second's. Where a sheet's two faces are of different elements, the one named last faces the other sheet. A polar sheet's free structure may be given either way up. No sheet's stability was tested. Structures are Cartesian, in Å.", "method": "Each free sheet is relaxed in r²SCAN+rVV10 within its structure type, after a rough relaxation in PBEsol. Its band edges against the vacuum are HSE06's, with r²SCAN's shift by spin–orbit coupling. A slightly strained common cell, relaxed in r²SCAN+rVV10, adds the dipole that joining makes. It stands for a twisted or incommensurate stack, on which the spacing and binding depend. The sheets' mixing of states and screening of each other are left out, as are excitons, and an alloy is one ordered cell. All is in VASP, without spin polarisation.", "check_against_measurements": {"summary": "No barrier for electrons was scored against a measurement in this family. Five between dichalcogenides of Mo, W or Pt were missed by 0.07 eV on average (Baranowski 2017, Li 2021, Catanzaro 2023, Zhao 2024, Zhang 2025). The one that was found for another sheet, from MoS₂ into BN, is converted from two measurements for holes that disagree (Xing 2020, Huberich 2026), and the calculation is 1.3 eV under their mean. The barrier for holes failed its check, mostly through doubtful measurements that it missed by up to 2.8 eV, as from WSe₂ into SnS₂ (Zribi 2019). It was 0.4 to 0.5 eV too small into BN from three dichalcogenides (Ulstrup 2019, Sushko 2020, Magorrian 2022), and 0.4 too large from MoSe₂ into PbI₂ (Xiao 2020). From WS₂ into GaS it is 0.97 eV, against 0.58 for stoichiometric GaS and 0.92 for a sulphur-poor film (Lu 2021). The least change below is a guess from those misses. No binding energy was checked.", "properties": {"barrier for electrons": {"bar": "unchecked", "least_change_taken_as_resolved": "0.6 eV"}}, "failed": {"barrier for holes": "an error in a change of 1.12 eV, against a bar of 0.35 and 1.07 for predicting no change, mostly through three doubtful measurements among nine"}}, "caution": "Some of these results are doubtful; see the notes after them.", "first": {"name": "MoSSe", "formula": "MoSeS", "structure_type": "trigonal prisms, like MoS₂", "edges_against_the_facing_vacuum_eV": {"r2SCAN": {"valence": -5.475, "conduction": -3.816}, "HSE06": {"valence": -5.696, "conduction": -3.662}, "HSE06_with_spin_orbit_shift": {"valence": -5.606, "conduction": -3.668}}, "edges_in_this_cell's_zone": ["K", "K"], "gap_eV": 1.938, "least_direct_gap_eV": 1.938, "vacuum_rise_from_far_to_facing_side_eV": -0.748, "before_relaxing": {"symbols": ["S", "Mo", "Se"], "cell": [[3.1571, 0.0, 0.0], [-1.57855, 2.734129, 0.0], [0.0, 0.0, 17.374148]], "positions": [[-0.0, 1.822753, 7.0], [0.0, 0.0, 8.576602], [-0.0, 1.822753, 10.374148]]}, "relaxed": {"symbols": ["S", "Mo", "Se"], "cell": [[3.239897, 0.0, 0.0], [-1.619949, 2.805833, 0.0], [0.0, 0.0, 17.215508]], "positions": [[-0.0, 1.870555, 7.0], [-0.0, 0.0, 8.522285], [-0.0, 1.870555, 10.215508]]}}, "second": {"name": "HgI2", "formula": "HgI2", "structure_type": "tetrahedra that share corners, as in red HgI₂", "edges_against_the_facing_vacuum_eV": {"r2SCAN": {"valence": -6.409, "conduction": -4.161}, "HSE06": {"valence": -6.797, "conduction": -3.962}, "HSE06_with_spin_orbit_shift": {"valence": -6.471, "conduction": -3.911}}, "edges_in_this_cell's_zone": ["0.04 Å⁻¹ from Γ", "0.04 Å⁻¹ from Γ"], "gap_eV": 2.56, "least_direct_gap_eV": 2.56, "vacuum_rise_from_far_to_facing_side_eV": -0.0, "before_relaxing": {"symbols": ["Hg", "I", "I"], "cell": [[4.357, 0.0, 0.0], [0.0, 4.357, 0.0], [0.0, 0.0, 17.43608]], "positions": [[0.0, 0.0, 8.71804], [2.1785, 0.0, 7.0], [0.0, 2.1785, 10.43608]]}, "relaxed": {"symbols": ["Hg", "I", "I"], "cell": [[4.359202, 0.0, 0.0], [0.0, 4.359202, 0.0], [0.0, 0.0, 17.593845]], "positions": [[0.0, 0.0, 8.796923], [2.179601, 0.0, 7.0], [0.0, 2.179601, 10.593845]]}}, "alignment": "type II, with electrons in HgI₂ and holes in MoSSe, 1.71 eV apart", "barriers_from_first_into_second_eV": {"electron": -0.226, "hole": 0.848}, "stack": {"principal_strains": [[0.0034, -0.0155], [0.0162, -0.0034]], "spacing_A": 3.611, "rigid_binding_meV_per_A2": 11.39, "rise_of_second_sheet_by_the_dipole_eV": 0.017, "before_relaxing": {"symbols": ["S", "Mo", "Se", "S", "Mo", "Se", "S", "Mo", "Se", "S", "Mo", "Se", "S", "Mo", "Se", "S", "Mo", "Se", "S", "Mo", "Se", "S", "Mo", "Se", "S", "Mo", "Se", "S", "Mo", "Se", "S", "Mo", "Se", "S", "Mo", "Se", "S", "Mo", "Se", "S", "Mo", "Se", "S", "Mo", "Se", "Hg", "I", "I", "Hg", "I", "I", "Hg", "I", "I", "Hg", "I", "I", "Hg", "I", "I", "Hg", "I", "I", "Hg", "I", "I"], "cell": [[9.733591, 0.0, 0.0], [1.784955, 13.840087, 0.0], [0.0, 0.0, 24.283353]], "positions": [[8.165556, 4.613363, 7.0], [9.798667, 5.536035, 8.522285], [8.165556, 4.613363, 10.215508], [6.510753, 1.845345, 7.0], [8.143864, 2.768017, 8.522285], [6.510753, 1.845345, 10.215508], [6.640905, 12.917415, 7.0], [6.489061, -0.0, 8.522285], [6.640905, 12.917415, 10.215508], [8.230632, 10.149398, 7.0], [9.863743, 11.07207, 8.522285], [8.230632, 10.149398, 10.215508], [6.575829, 7.38138, 7.0], [8.20894, 8.304052, 8.522285], [6.575829, 7.38138, 10.215508], [4.921026, 4.613363, 7.0], [6.554137, 5.536035, 8.522285], [4.921026, 4.613363, 10.215508], [3.266222, 1.845345, 7.0], [4.899333, 2.768017, 8.522285], [3.266222, 1.845345, 10.215508], [3.396374, 12.917415, 7.0], [3.24453, -0.0, 8.522285], [3.396374, 12.917415, 10.215508], [4.986102, 10.149398, 7.0], [6.619213, 11.07207, 8.522285], [4.986102, 10.149398, 10.215508], [3.331298, 7.38138, 7.0], [4.964409, 8.304052, 8.522285], [3.331298, 7.38138, 10.215508], [1.676495, 4.613363, 7.0], [3.309606, 5.536035, 8.522285], [1.676495, 4.613363, 10.215508], [9.755283, 1.845345, 7.0], [1.654803, 2.768017, 8.522285], [9.755283, 1.845345, 10.215508], [9.885435, 12.917415, 7.0], [0.0, 0.0, 8.522285], [9.885435, 12.917415, 10.215508], [1.741571, 10.149398, 7.0], [3.374682, 11.07207, 8.522285], [1.741571, 10.149398, 10.215508], [9.820359, 7.38138, 7.0], [1.719879, 8.304052, 8.522285], [9.820359, 7.38138, 10.215508], [9.928046, 10.055777, 15.48643], [7.969773, 11.044354, 17.283353], [8.977796, 8.078621, 13.689508], [8.027546, 6.101466, 15.48643], [6.069273, 7.090044, 17.283353], [7.077296, 4.124311, 13.689508], [6.127046, 2.147155, 15.48643], [4.168773, 3.135733, 17.283353], [5.176795, 0.17, 13.689508], [6.0115, 12.032932, 15.48643], [4.053228, 13.02151, 17.283353], [5.06125, 10.055777, 13.689508], [4.111, 8.078621, 15.48643], [2.152728, 9.067199, 17.283353], [3.16075, 6.101466, 13.689508], [2.2105, 4.124311, 15.48643], [9.985818, 5.112888, 17.283353], [1.26025, 2.147155, 13.689508], [0.31, 0.17, 15.48643], [8.085318, 1.158578, 17.283353], [10.878296, 12.032932, 13.689508]]}, "relaxed": {"symbols": ["S", "Mo", "Se", "S", "Mo", "Se", "S", "Mo", "Se", "S", "Mo", "Se", "S", "Mo", "Se", "S", "Mo", "Se", "S", "Mo", "Se", "S", "Mo", "Se", "S", "Mo", "Se", "S", "Mo", "Se", "S", "Mo", "Se", "S", "Mo", "Se", "S", "Mo", "Se", "S", "Mo", "Se", "S", "Mo", "Se", "Hg", "I", "I", "Hg", "I", "I", "Hg", "I", "I", "Hg", "I", "I", "Hg", "I", "I", "Hg", "I", "I", "Hg", "I", "I"], "cell": [[9.733591, 0.0, 0.0], [1.784955, 13.840087, 0.0], [0.0, 0.0, 24.422554]], "positions": [[8.16564, 4.615427, 7.001677], [9.798437, 5.531957, 8.527748], [8.171591, 4.617861, 10.227579], [6.511485, 1.848055, 7.00291], [8.139979, 2.765394, 8.531043], [6.510891, 1.847829, 10.237052], [6.641476, 12.921374, 7.002261], [6.485024, -0.001586, 8.531958], [6.639962, 12.913687, 10.227982], [8.234947, 10.149165, 7.004124], [9.861341, 11.068823, 8.534547], [8.231279, 10.152139, 10.238493], [6.578834, 7.381825, 7.003482], [8.206426, 8.300343, 8.535306], [6.577122, 7.381925, 10.240492], [4.921572, 4.615375, 7.004283], [6.551228, 5.53329, 8.533782], [4.921657, 4.61423, 10.237328], [3.267318, 1.847892, 7.003997], [4.896561, 2.765343, 8.533274], [3.267939, 1.847294, 10.236445], [3.397793, 12.921197, 7.004292], [3.241085, -0.002339, 8.533401], [3.39784, 12.91924, 10.239042], [4.987471, 10.150485, 7.0], [6.619022, 11.06804, 8.526735], [4.987766, 10.15198, 10.215197], [3.333085, 7.381216, 7.001359], [4.963679, 8.298915, 8.528448], [3.334282, 7.387728, 10.229858], [1.679449, 4.613796, 7.003653], [3.307204, 5.532628, 8.535182], [1.6763, 4.61411, 10.238797], [9.75671, 1.84754, 7.00298], [1.65218, 2.764434, 8.534766], [9.750686, 1.845492, 10.230182], [9.88608, 12.920276, 7.004062], [-0.002592, -0.003343, 8.532234], [9.882812, 12.922231, 10.22994], [1.742521, 10.151417, 7.003486], [3.369983, 11.070523, 8.530728], [1.743103, 10.148443, 10.236549], [9.821085, 7.383438, 7.000762], [1.718084, 8.301396, 8.529118], [9.82638, 7.379211, 10.225942], [9.929453, 10.05585, 15.637576], [7.970354, 11.044861, 17.42174], [8.97422, 8.081958, 13.844921], [8.026975, 6.100461, 15.635989], [6.069164, 7.089081, 17.42161], [7.074003, 4.121645, 13.841474], [6.125122, 2.146825, 15.633981], [4.168632, 3.135864, 17.422554], [5.179492, 0.174484, 13.841089], [6.012814, 12.031692, 15.63783], [4.053148, 13.02222, 17.420414], [5.061448, 10.054539, 13.854436], [4.110782, 8.077479, 15.63803], [2.152234, 9.066599, 17.421425], [3.158877, 6.097432, 13.840214], [2.211059, 4.125278, 15.635745], [9.985184, 5.113348, 17.420673], [1.263426, 2.149834, 13.84248], [0.30887, 0.16879, 15.634844], [8.086414, 1.158662, 17.420188], [10.881141, 12.030163, 13.842551]]}}, "notes_on_the_results": {"warnings": ["One barrier is too near zero for this method to settle the type of alignment."]}, "run_times": ["r²SCAN+rVV10 relaxation of a free sheet in VASP, on 10×10 k-points (3 atoms): 259 s on 16 vCPUs (AMD EPYC).", "r²SCAN and HSE06 bands of a free sheet in VASP, on 18×18 k-points (3 atoms): 279 s on 16 vCPUs (Intel Xeon).", "r²SCAN bands of a free sheet with spin–orbit coupling in VASP, on 36×36 k-points, 2 runs (3 atoms): 435 to 1,358 s each on 16 vCPUs (Intel Xeon).", "r²SCAN+rVV10 relaxation of a free sheet in VASP, on 7×7 k-points (3 atoms): 397 s on 16 vCPUs (AMD EPYC).", "r²SCAN and HSE06 bands of a free sheet in VASP, on 12×12 k-points (3 atoms): 164 s on 16 vCPUs (AMD EPYC).", "r²SCAN+rVV10 search for the stack's spacing in VASP, on 3×2 k-points (66 atoms): 1,499 s on 60 vCPUs (Intel Xeon).", "r²SCAN+rVV10 relaxation of the stack in VASP, on 3×2 k-points (66 atoms): 1,547 s on 60 vCPUs (Intel Xeon).", "r²SCAN+rVV10 energy and dipole of the stack in VASP, on 3×2 k-points (66 atoms): 1,935 s on 60 vCPUs (AMD EPYC).", "r²SCAN+rVV10 energy and dipole of the stack's lower sheet in VASP, on 3×2 k-points (45 atoms): 905 s on 60 vCPUs (AMD EPYC).", "r²SCAN+rVV10 energy and dipole of the stack's upper sheet in VASP, on 3×2 k-points (21 atoms): 665 s on 60 vCPUs (AMD EPYC)."]}